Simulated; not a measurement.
{"formula": "C11H8O4", "space_group": "P-1", "property": "Bader charges", "method": {"name": "r²SCAN+rVV10, with Bader's analysis of the density", "program": "our DFT code", "known_error": "In our tests on over 100 crystals, our DFT code's and VASP's mean charges of an element differed by 0.01 e in the median, and by about 0.3 e at most, in perchlorates, where our DFT code's match a calculation with all the electrons."}, "notes": ["Sites are numbered by element in the order of the structure's list, and are given only where an element's atoms differ by 0.05 e or more.", "A Bader charge is not an oxidation state: in a salt it's usually smaller, and in an alloy it also counts how the atoms share the space.", "Our own script averages the atoms' charges, and gives any maximum of the density on a bond between two like atoms of a non-metal or metalloid to those atoms.", "The remaining notes are on the crystal's structure and ground state.", "In a crystal of molecules, the gap in r²SCAN+rVV10 was typically 35 to 45% narrower than by G₀W₀ in our tests."], "values": {"mean_charges_e": {"C": 0.37, "H": 0.09, "O": -1.19}, "charges_of_unlike_sites_e": {"C1": 1.54, "C2": 1.66, "C3": 0.0, "C4": 0.39, "C5": -0.02, "C6": 0.48, "C7": -0.02, "C8": -0.04, "C9": 0.02, "C10": -0.03, "C11": 0.02, "H1": 0.08, "H2": 0.05, "H3": 0.11, "H4": 0.12, "H5": 0.07, "H6": 0.05, "H7": 0.1, "H8": 0.15, "O1": -1.16, "O2": -1.24, "O3": -1.14, "O4": -1.21}, "mean_basin_volumes_Å3": {"C": 9.2, "H": 6.0, "O": 15.3}}, "structure": {"cell": {"a": 3.776, "b": 9.553, "c": 12.932, "alpha": 110.91, "beta": 91.16, "gamma": 93.71}, "sites": [["C", "2i", 0.0055, 0.1616, 0.2601], ["C", "2i", 0.0405, 0.7816, 0.5295], ["C", "2i", 0.124, 0.8767, 0.6473], ["C", "2i", 0.2433, 0.4372, 0.6011], ["C", "2i", 0.2945, 0.661, 0.0937], ["C", "2i", 0.313, 0.0678, 0.8639], ["C", "2i", 0.3314, 0.0068, 0.6664], ["C", "2i", 0.3687, 0.7549, 0.202], ["C", "2i", 0.3943, 0.1601, 0.9732], ["C", "2i", 0.4105, 0.7042, 0.0066], ["C", "2i", 0.4294, 0.1074, 0.775], ["H", "2i", 0.0006, 0.481, 0.6397], ["H", "2i", 0.1423, 0.5546, 0.0766], ["H", "2i", 0.2714, 0.7268, 0.271], ["H", "2i", 0.2983, 0.1276, 0.0402], ["H", "2i", 0.3482, 0.6315, 0.9212], ["H", "2i", 0.364, 0.3722, 0.6446], ["H", "2i", 0.4263, 0.5289, 0.5997], ["H", "2i", 0.4211, 0.0347, 0.5965], ["O", "2i", 0.1122, 0.9374, 0.845], ["O", "2i", 0.1555, 0.8157, 0.4536], ["O", "2i", 0.1665, 0.343, 0.4863], ["O", "2i", 0.2057, 0.2662, 0.2616]], "relaxed_in": "r²SCAN+rVV10", "starting_structure": "a measured one from the Crystallography Open Database"}, "ground_state": {"method": "r²SCAN+rVV10", "program": "our DFT code", "energy_above_hull_meV_per_atom": 243, "magnetic_order": "none"}, "notes_on_the_results": {"notes": ["The basins leave out 3% of the cell, where the density is under 0.001 electrons per bohr³.", "The remaining notes are on the crystal's structure and ground state.", "Its volume ends 6% smaller than in the measured structure from which it began. The calculation leaves out thermal and zero-point expansion."]}, "run_times": {"this_property": ["Our DFT code, r²SCAN+rVV10 single point with Bader charges (46 atoms, 108 k-points): 33 s on 16 vCPUs (AMD EPYC)."]}}